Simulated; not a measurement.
{"formula": "V2FeRu", "space_group": "P4/mmm", "property": "relaxed structure and formation energy", "method": {"name": "r²SCAN", "program": "dft", "known_error": "On magnetic metals in our tests, it missed measured formation enthalpies by 0.08 eV per atom and volumes by 2% on average. Its competing phases and elements may have used any of our builds. Put on one zero, their energies agreed within 0.13 meV per atom in nine of ten, but about one magnetic run in fifty ended in another state."}, "notes": ["A learned potential took the relaxation's first steps, and DFT finished it. No distortion of lower symmetry was looked for, except any that an order of spins or orbitals brings, so the crystal may be unstable against one.", "The hull is built from a list of measured and predicted phases of these elements, in the same method. Most of those were relaxed by a learned potential and then loosely by DFT, which in a few left the potential's cell as it was.", "In our tests the cohesive energies of 22 transition metals missed by 0.4 eV per atom on average, and a compound carries its elements' errors in proportion.", "The states at the Fermi level are averaged over about 0.1 eV.", "The formation energy is relative to bcc V, ferromagnetic bcc Fe and hcp Ru.", "r²SCAN puts the magnetic metals Cr, Fe and Co too low in energy beside many of their compounds, so one that has been made can seem unstable, most of all where that element is among its competing phases. In our tests, the formation energies of CoSb, Co₂P, Zr₂Co, HfCo₂, FeGe, FeSi and Cr₃Si lay about 0.1 to 0.2 eV per atom above measured ones, but those of Pt's alloys with Cr or Fe (CrPt₃, FePt, FePt₃ and Fe₃Pt) lay about as far below.", "A non-collinear magnetic order, of which none was calculated, may be lower.", "r²SCAN can give a metal moments that are too large, or that the real one lacks, and can choose the wrong order."], "values": {"formation_energy_eV_per_atom": -0.192, "energy_above_hull_meV_per_atom": 96, "cohesive_energy_eV_per_atom": 5.27, "band_gap_eV": 0.0, "states_at_fermi_level_per_eV_per_atom": 1.01, "unenhanced_sommerfeld_coefficient_mJ_per_K2_per_mol_of_atoms": 2.37, "density_g_per_cm3": 8.39, "volume_Å3_per_atom": 12.8, "magnetic_order": "ferrimagnetic", "kind_of_order_is_decided_in_this_method": true, "net_moment_μB_per_formula_unit": 1.2, "dimensions_of_bonding": 3, "is_polar": false, "nearest_neighbours_Å": {"V–Fe": 2.52, "V–Ru": 2.59}, "neighbours": {"V": "4 Fe at 2.52 Å, 4 Ru at 2.59 Å and 6 V (1 at 2.83, 4 at 2.95 and 1 at 3.06 Å)", "Fe": "8 V at 2.52 Å, 2 Ru at 2.94 Å and 4 Fe at 2.95 Å", "Ru": "8 V at 2.59 Å, 2 Fe at 2.94 Å and 4 Ru at 2.95 Å"}, "lowest_mixture_of_other_formulas": [{"formula": "V2Ru", "space_group": "I4/mmm", "share_of_atoms": 0.429, "formation_energy_eV_per_atom": -0.374, "structure_is_from": "OQMD"}, {"formula": "VFe7", "space_group": "I4/mmm", "share_of_atoms": 0.286, "formation_energy_eV_per_atom": -0.08, "structure_is_from": "our own calculations"}, {"formula": "V5Ru3", "space_group": "Cmmm", "share_of_atoms": 0.286, "formation_energy_eV_per_atom": -0.367, "structure_is_from": "Alexandria"}], "energy_above_that_mixture_meV_per_atom": 96}, "structure": {"cell": {"a": 2.949, "c": 5.888}, "sites": [["V", "2g", 0, 0, 0.2404], ["Fe", "1c", 0.5, 0.5, 0], ["Ru", "1d", 0.5, 0.5, 0.5]], "relaxed_in": "r²SCAN", "before_relaxation": {"source": "a calculated one from the Alexandria database", "space_group": "P4/mmm", "cell": {"a": 2.957, "c": 5.875}, "sites": [["V", "2g", 0, 0, 0.2357], ["Fe", "1c", 0.5, 0.5, 0], ["Ru", "1d", 0.5, 0.5, 0.5]]}}, "notes_on_the_results": {"notes": ["Another structure of this formula, one built by analogy with a form of V₂RuOs, in space group Fm-3m, lies 10 meV per atom above the crystal."]}, "run_times": {"relaxation_and_ground_state": ["The learned potential PET-OMat, first guess at the structure, which DFT may not use (4 atoms): 9 s on 4 vCPUs (AMD EPYC).", "r²SCAN single point, 21 runs: from 5 s (4 atoms, 576 k-points, light settings) to 29 s (8 atoms, 864 k-points, spin-polarised) on 4 vCPUs (AMD EPYC), summing to 4.8 min.", "r²SCAN single point, 2 runs (16 atoms, spin-polarised): 9 s (180 k-points, light settings) and 51 s (1,024 k-points) on 16 vCPUs (AMD EPYC).", "r²SCAN relaxation (4 atoms, 810 k-points, spin-polarised, 7 steps): 20 s on 4 vCPUs (AMD EPYC).", "r²SCAN relaxation, 4 runs (spin-polarised, 6 steps): from 12 s (8 atoms, 400 k-points) to 41 s (16 atoms, 224 k-points) on 16 vCPUs (AMD EPYC), summing to 1.7 min.", "r²SCAN single point (4 atoms, 512 k-points, spin-polarised, light settings): 62 s on 4 vCPUs (AMD EPYC).", "r²SCAN single point with band energies (4 atoms, 4,096 k-points, bands at 364 k-points, spin-polarised): 10 s on 16 vCPUs (AMD EPYC).", "Together these used 71 vCPU-minutes."]}}